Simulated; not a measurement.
{"formula": "SrLaAgSi3", "space_group": "Fmmm", "property": "optical response and colour of a metal", "method": {"name": "r²SCAN", "program": "dft", "known_error": "In our tests on 21 metals, its reflectance near 633 nm missed the measured one by 4 percentage points in the median, but by 19 to 28 in copper, TiN and AuAl₂, and in an earlier test by 38 in VN."}, "notes": ["The spectrum is that of independent particles, without local fields or spin–orbit coupling. The free electrons' damping isn't calculated, but taken as 0.1 eV. The transitions between bands are smeared by 0.1 eV, and their lifetimes, which would smooth peaks and dips, are left out.", "A reflectance is a flat surface's at normal incidence, and the colour is that of its mirror reflection in daylight. They and ε are means over polarisations. The film is free-standing and has that mean ε, and the sunlight is AM1.5G. The sphere is far smaller than the wavelength, and a value for a range is a mean over photon energy. The dip is the lowest clear local minimum from 390 to 750 nm, and its place is only rough.", "r²SCAN misplaces the f levels of La, so the transitions from or to them are unreliable.", "The lowest plasmon is taken as the first energy at which ε₁ rises through zero with an ε₂ under 2, or under 5 if that zero is sharp. The strongest peak of energy loss can lie far higher. Over 8 eV ε₁ often grazes zero, so the plasmon can be many eV wide, and another zero could have counted. Its energy hasn't been tested against measurement."], "structure": {"cell": {"a": 8.47, "b": 9.084, "c": 14.496}, "sites": [["Sr", "8h", 0, 0.2473, 0], ["La", "8f", 0.25, 0.25, 0.25], ["Ag", "8i", 0, 0, 0.3358], ["Si", "8i", 0, 0, 0.1651], ["Si", "16n", 0.2432, 0, 0.0829]], "relaxed_in": "r²SCAN", "starting_structure": "a calculated one from the Open Quantum Materials Database"}, "values": {"unscreened_plasma_energy_of_free_electrons_eV": 2.54, "least_unscreened_plasma_energy_over_polarisations_eV": 1.96, "polarisation_of_plasmon_and_onset": "along a", "lowest_plasmon_eV": 13.09, "interband_onset_eV": null, "reflectance_percent": {"450 nm": 43, "550 nm": 45, "633 nm": 41, "650 nm": 40}, "permittivity_at_633_nm": {"ε1": 12, "ε2": 15}, "dip_in_reflectance": {"wavelength_nm": 690, "reflectance_percent": 38}, "interband_ε2": {"0.5 eV": 18, "0.75 eV": 18, "1 eV": 16, "1.25 eV": 15, "1.5 eV": 13, "2 eV": 16, "3 eV": 15, "5 eV": 7.9}, "colour_CIELAB": {"L*": 72, "a*": -2, "b*": 2, "C*": 2}, "sunlight_absorbed_by_an_opaque_piece_percent": 56, "daylight_through_a_10_nm_film_percent": 27, "width_of_hyperbolic_range_eV": 0.0, "absorption_of_a_small_sphere_in_water_um2_per_um3": {"400 to 700 nm": 12, "700 to 1350 nm": 6.4}, "mean_interband_ε2_from_800_to_2500_nm": 16}, "ground_state": {"method": "r²SCAN", "program": "dft", "energy_above_hull_meV_per_atom": 39, "magnetic_order": "none"}, "notes_on_the_results": {"notes": ["The free electrons' plasma energy is 2.54 eV (3.1 along a, 2.0 along b and 2.4 along c). The plasmon is given for light polarised along a, where the crystal conducts best. That polarisation's ε₁ first rises through zero at 0.64 eV, but with an ε₂ of 21 that is too damped to count as a plasmon. The lowest zero that is sharp, or has little loss, is the plasmon at 13.09 eV.", "Up to 8 eV, the mean ε₂ of the transitions between bands has a local peak of 18 at 2.2 eV. For light polarised along a, the ε₂ of the transitions between bands is already over 1 at 0.3 eV, the lowest energy that is looked at, so no onset is given. A clear window, in which it stays under 1 just above the plasmon, is looked for only where the plasmon lies under 5 eV.", "At 633 nm, by axis, ε is 14 + 19i along a, 6.4 + 6.1i along b and 15 + 18i along c. Depending on the polarisation, it reflects 48% along a, 28% along b and 47% along c, a contrast of 20 points.", "Between 0.5 and 5 eV, a small sphere of it in water absorbs with its most prominent peak at 1.69 eV, where its cross-section for each volume is 9.4 μm² per μm³ and ε is 1.2 + 7.9i for the polarisation that absorbs most. By 5 eV that cross-section has risen further, to 60. The sphere's plasmon needs ε₁ near −3.5 and a small ε₂.", "From 3.22 eV to 5.91 eV, ε₁ is negative for one polarisation and positive for another, and that is the widest of several such stretches. But to count as hyperbolic it has to be larger in size than ε₂ in both, and no such range is 0.05 eV wide. Within that stretch it comes nearest at 3.80 eV, where ε is −2.3 + 9.3i along a, 3.2 + 9.4i along b and −4.0 + 12i along c.", "The remaining notes are on the crystal's structure and ground state.", "Another structure of this formula, one from OQMD in space group Fmmm too but with its atoms arranged differently, lies 39 meV per atom below the crystal."]}, "run_times": {"this_property": ["r²SCAN single point with independent-particle optics (12 atoms, 200 k-points, 100-point k-mesh for the optics, 166 bands, k·p interpolation between the k-points): 2.9 min on 4 vCPUs (Intel Xeon)."]}}